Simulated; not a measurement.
{"formula": "FeAsO4", "space_group": "P-1", "property": "electric field gradients and quadrupole couplings", "method": {"name": "r²SCAN+U (U = 2.5 eV on Fe)", "program": "dft", "known_error": "In our tests on 74 crystals, none a known magnet or with a U, 83 quadrupole couplings lay typically 10% from the measured ones, but small ones can be far off, and in four salts with nearly degenerate d orbitals Fe's Mössbauer splittings were mostly 1.6 to 3 times too large."}, "notes": ["The gradients are for atoms at rest. Vzz is the tensor's principal value of largest size. A coupling is the size of eQVzz/h, for the isotope's tabulated quadrupole moment Q (Stone, IAEA, INDC(NDS)-0833, 2021). A site's number counts its element's sites in the structure's order.", "The gradients are those of the magnetic state, whose order, uneven filling of the orbitals or slight distortion can give a site a gradient or an asymmetry that the structure's symmetry forbids. Where it makes a site's atoms differ, the largest is given. An NQR line leaves out the hyperfine field of that order, which would split it.", "The remaining notes are on the crystal's structure and ground state.", "In our tests on oxides, the gap in r²SCAN with a U missed measured ones by 0.5 eV on average, and was about as often too wide as too narrow.", "r²SCAN+U can choose the wrong magnetic order, or give one to a crystal that really has none."], "structure": {"cell": {"a": 5.308, "b": 5.394, "c": 6.503, "alpha": 72.18, "beta": 86.59, "gamma": 68.7}, "sites": [["Fe", "2i", 0.2066, 0.2616, 0.2009], ["As", "2i", 0.167, 0.1323, 0.725], ["O", "2i", 0.0834, 0.3593, 0.8774], ["O", "2i", 0.1087, 0.9446, 0.293], ["O", "2i", 0.2594, 0.2873, 0.4846], ["O", "2i", 0.4223, 0.844, 0.865]], "relaxed_in": "r²SCAN+U (U = 2.5 eV on Fe)", "starting_structure": "a guess, made by putting other elements into another crystal's structure, and relaxing or resizing it with learned potentials"}, "values": {"sites": {"Fe": {"Vzz_1e21_V_per_m2": 2.16, "asymmetry": 0.63}, "As": {"Vzz_1e21_V_per_m2": 4.29, "asymmetry": 0.6, "Vzz_axis": "towards a neighbouring O", "isotope": "75As", "quadrupole_coupling_size_MHz": 32.3, "highest_NQR_line_MHz": 17.1}, "O1": {"Vzz_1e21_V_per_m2": 11.7, "asymmetry": 0.59, "isotope": "17O", "quadrupole_coupling_size_MHz": 7.24, "highest_NQR_line_MHz": 2.05}, "O2": {"Vzz_1e21_V_per_m2": 13.4, "asymmetry": 0.24, "isotope": "17O", "quadrupole_coupling_size_MHz": 8.28, "highest_NQR_line_MHz": 2.46}, "O3": {"Vzz_1e21_V_per_m2": 13.8, "asymmetry": 0.26, "isotope": "17O", "quadrupole_coupling_size_MHz": 8.54, "highest_NQR_line_MHz": 2.53}, "O4": {"Vzz_1e21_V_per_m2": 13.0, "asymmetry": 0.31, "isotope": "17O", "quadrupole_coupling_size_MHz": 8.05, "highest_NQR_line_MHz": 2.37}}}, "ground_state": {"method": "r²SCAN+U", "program": "dft", "energy_above_hull_meV_per_atom": 0, "magnetic_order": "antiferromagnetic"}, "notes_on_the_results": {"notes": ["By Löwdin's projections, As's p orbital along the axis of Vzz holds 0.66 electrons, and the two across it 0.65 each on average. These counts move charge from anions to cations, so they compare only between sites with like neighbours, and to about 0.03 electron. In our tests an imbalance of under 0.2 electron followed the gradient poorly."]}, "run_times": {"this_property": ["r²SCAN+U single point with electric field gradients (24 atoms, 120 k-points, spin-polarised): 32 s on 16 vCPUs (AMD EPYC).", "r²SCAN+U single point (24 atoms, 120 k-points, spin-polarised): 40 s on 16 vCPUs (AMD EPYC).", "Together these used 19 vCPU-minutes."]}}